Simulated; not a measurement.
{"formula": "Ba3S4Br2", "space_group": "C2/c", "property": "refractive index and optical absorption", "method": {"name": "r²SCAN+rVV10 by independent particles, moved to HSE06's gap, without excitons, local fields, phonons or spin–orbit coupling", "program": "dft", "known_error": "In our tests on 54 crystals with direct gaps over 1.2 eV, it missed the refractive index measured below the gap by 3% on average, while Abbe numbers were about a quarter too high, and absorption near the edge was often only half the measured."}, "notes": ["Local fields, which are strong in a molecule or a molecular ion, would lower the index most along its bonds, and can halve the birefringence.", "The onsets share the error of HSE06's gap. In our tests on 150 semiconductors to which it gave 1 to 4 eV, HSE06 missed the measured gap by 0.3 eV on average, and was up to about 1 eV too narrow in ionic ones.", "Coordinates of k are in the reciprocal axes of the conventional cell.", "The remaining notes are on the crystal's structure and ground state.", "The gap in r²SCAN+rVV10 is typically 20 to 30% too narrow, by our tests."], "values": {"refractive_index_at_long_wavelengths": 2.05, "electronic_permittivity": 4.19, "refractive_index_at_589_nm": 2.12, "refractive_index_at_589_nm_by_polarisation": {"at 36° from c": 2.03, "along b": 2.14, "at 49° from a": 2.19}, "birefringence_at_long_wavelengths": 0.127, "birefringence_at_589_nm": 0.159, "abbe_number": 19, "onset_of_direct_absorption_at_1_per_μm_eV": 3.46, "onset_above_band_gap_eV": 0.16, "onset_of_direct_absorption_at_10_per_μm_eV": 4.07, "direct_absorption_at_589_nm_per_μm": 0, "efficiency_of_an_ideal_solar_cell_0.5_μm_thick_by_direct_absorption_percent": 1.4}, "structure": {"cell": {"a": 14.488, "b": 9.805, "c": 8.056, "beta": 103.44}, "sites": [["Ba", "4e", 0, 0.1605, 0.25], ["Ba", "8f", 0.1722, 0.3998, 0.7542], ["S", "8f", 0.0341, 0.405, 0.0035], ["S", "8f", 0.1997, 0.293, 0.3982], ["Br", "8f", 0.1312, 0.0974, 0.9358]], "relaxed_in": "r²SCAN+rVV10", "starting_structure": "a guess, made by putting other elements into another crystal's structure, and relaxing or resizing it with learned potentials"}, "ground_state": {"method": "r²SCAN+rVV10", "program": "dft", "energy_above_hull_meV_per_atom": 7, "magnetic_order": "none"}, "notes_on_the_results": {"notes": ["Every transition is moved up by 0.80 eV, which makes the least direct gap 3.45 eV, as in HSE06. The band gap in HSE06 is 3.29 eV, and without phonons nothing is absorbed between the two.", "The transition across r²SCAN+rVV10's least direct gap, at the zone-boundary point k = (0.5, 0.5, −0.5), is weak: its Kane energy 2|p|²/m is 0.06 eV, as a mean over polarisations. The first transition at that point whose mean Kane energy is 1 eV or more lies 2.09 eV higher.", "Some polarisation reaches 1 per μm at 3.45 eV, and at 3.91 eV all of them do, a spread of 0.46 eV. The first polarisation lies at 41° from c and the last at 31° from a, 87° apart.", "Up to 10 eV, the mean ε₂, smoothed by 0.1 eV, has peaks of 1.3 at 4.3 eV, 6.0 at 6.1 eV and 6.8 at 7.6 eV."]}, "run_times": {"this_property": ["HSE06 single point with band energies (18 atoms, 3×3×3 k-mesh, bands at 6 k-points): 45 s on 32 vCPUs (Intel Xeon).", "r²SCAN+rVV10 single point with independent-particle optics (18 atoms, 30 k-points, 15-point k-mesh for the optics, 195 bands, k·p interpolation between the k-points): 2.4 min on 4 vCPUs (Intel Xeon).", "r²SCAN+rVV10 single point with independent-particle optics (18 atoms, 30 k-points, 1 k-point for the optics, 71 empty bands): 77 s on 4 vCPUs (Intel Xeon).", "Together these used 39 vCPU-minutes."]}}